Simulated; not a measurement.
{"formula": "Pr3OsI3", "space_group": "P2_1/m", "property": "Mössbauer parameters", "of": {"nucleus": "189Os"}, "method": {"name": "r²SCAN+rVV10", "program": "our DFT code", "known_error": "These runs use's own PAW data, which differ from the ground state's."}, "notes": ["The parameters are for atoms at rest. Velocities are for the γ ray of 36.2 keV. The coupling is eQVzz, for the ground level's tabulated quadrupole moment Q of +860 mb (Stone, IAEA, INDC(NDS)-0833, 2021).", "The isomer shift is against a source of ¹⁸⁹Ir, from the density at the nucleus by a straight line that is fitted to the measured shifts of 5 sites. So few sites, none of them in an alloy, make the known error itself unsure, and three of them are complex ions, which we calculated in salts of our own choice. We haven't compared this nucleus's calculated couplings with measured ones. Any hyperfine field from the 4f moments of Pr is left out.", "Spin–orbit coupling is left out, which can move the gradients at and beside Os and I. In our tests it moved some heavy elements' by next to nothing, and Bi's in Bi₂Se₃ by over half.", "The remaining notes are on the crystal's structure and ground state.", "Pr is calculated as trivalent, with its 4f electrons held in the core, so their moment and levels are left out. Its PAW file is pslibrary's, regenerated with an added f projector that was set by agreement with VASP.", "The ground state's values with spin–orbit coupling are our DFT code's without it, plus the changes that VASP finds in r²SCAN, since our DFT code can't add it with our PAW files that hold 4f electrons in the core."], "caution": "The crystal's structure or ground state is in some doubt; see the notes after the results.", "structure": {"cell": {"a": 9.177, "b": 4.334, "c": 12.517, "beta": 93.31}, "sites": [["Pr", "2e", 0.1012, 0.25, 0.3867], ["Pr", "2e", 0.1163, 0.25, 0.8343], ["Pr", "2e", 0.6913, 0.25, 0.3811], ["Os", "2e", 0.1066, 0.25, 0.6193], ["I", "2e", 0.1405, 0.25, 0.1161], ["I", "2e", 0.6023, 0.25, 0.6365], ["I", "2e", 0.6272, 0.25, 0.1211]], "relaxed_in": "r²SCAN+rVV10", "starting_structure": "a calculated one from the Materials Project"}, "values": {"sites": {"Os": {"isomer_shift_mm_per_s": -2.97, "quadrupole_coupling_mm_per_s": -6.6, "Vzz_1e21_V_per_m2": -9.27, "asymmetry": 0.32, "Vzz_axis": "at 82° to its shortest bond (to Pr)"}}}, "ground_state": {"method": "r²SCAN+rVV10", "program": "our DFT code", "energy_above_hull_meV_per_atom": 0, "magnetic_order_without_4f_moments": "none"}, "notes_on_the_results": {"notes": ["By Löwdin's projections in our DFT code, Os's d orbitals hold 7.28 electrons, and dxy + dx²−y² − (dxz + dyz)/2 − dz² is −0.09, with z along the axis of Vzz. These counts move charge from anions to cations, so they compare only between sites with like neighbours, and to about 0.03 electron. A positive imbalance makes Vzz more positive, but uneven p orbitals, which aren't counted, often outweigh it.", "The remaining notes are on the crystal's structure and ground state.", "Learned potentials relaxed some other structures of this formula and put them higher, and DFT didn't calculate them, so one may still be lower.", "The ground state's band edges weren't searched for again with spin–orbit coupling, so its gap with that may be too wide.", "In r²SCAN+rVV10, a gap as narrow as this crystal's is often half the real one, or less."]}, "run_times": {"this_property": ["Our DFT code, r²SCAN+rVV10 single point with electric field gradients (14 atoms, 72 k-points): 74 s on 4 vCPUs (Intel Xeon).", "Our DFT code, r²SCAN+rVV10 single point (14 atoms, 72 k-points): 25 s on 16 vCPUs (AMD EPYC).", "Together these used 12 vCPU-minutes."]}}